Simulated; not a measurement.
{"formula": "C6H8N4O2", "space_group": "P2_1/c", "property": "band gap", "method": {"name": "HSE06, without phonons or spin–orbit coupling, but for the values that name the coupling", "program": "dft", "known_error": ""}, "notes": ["HSE06's band edges were sought on its k-mesh, at points where the ground state's bands lie at or near their edges, and where its own levels pointed to a narrower gap. So a place that symmetry doesn't fix is usually taken from those bands, and is only rough.", "Coordinates of k are in the reciprocal axes of the conventional cell."], "structure": {"cell": {"a": 3.492, "b": 12.875, "c": 6.871, "beta": 92.9}, "sites": [["C", "4e", 0.0708, 0.0609, 0.1709], ["C", "4e", 0.1348, 0.6058, 0.4842], ["C", "4e", 0.2183, 0.5477, 0.6569], ["H", "4e", 0.0084, 0.1738, 0.3822], ["H", "4e", 0.2744, 0.7452, 0.3562], ["H", "4e", 0.2937, 0.0684, 0.449], ["H", "4e", 0.5111, 0.7171, 0.5625], ["O", "4e", 0.4129, 0.5857, 0.7971], ["N", "4e", 0.1497, 0.1084, 0.3407], ["N", "4e", 0.2539, 0.7103, 0.4878]], "relaxed_in": "r²SCAN+rVV10", "starting_structure": "a measured one from the Crystallography Open Database"}, "values": {"band_gap_eV": 1.2, "gap_type": "indirect", "valence_top_at": "near k = (0.2, 0, 0.07)", "conduction_bottom_at": "near k = (0.1, 0, 0.17)", "least_direct_gap_eV": 1.23, "least_direct_gap_at": "near k = (0.17, 0.04, 0.08)", "band_gap_with_spin_orbit_eV": 1.2}, "ground_state": {"method": "r²SCAN+rVV10", "program": "dft", "energy_above_hull_meV_per_atom": 161, "band_gap_eV": 0.61, "magnetic_order": "none"}, "notes_on_the_results": {"notes": ["At their nearest, the two edges' k-points lie 0.19 Å⁻¹ apart.", "Spin–orbit coupling doesn't change the gap in r²SCAN on this structure, and so is taken not to change HSE06's.", "The remaining notes are on the crystal's structure and ground state.", "Its volume ends 6% smaller than in the measured structure from which it began. The calculation leaves out thermal and zero-point expansion."]}, "run_times": {"this_property": ["HSE06 single point with band energies (40 atoms, 64 k-points, bands at 3 k-points): 30 s on 32 vCPUs (AMD EPYC).", "r²SCAN single point, 2 runs (40 atoms): 7 s (32 k-points) and 34 s (128 k-points) on 4 vCPUs (Intel Xeon 6975P-C).", "r²SCAN single point with band energies (40 atoms, 72 k-points, bands at 150 k-points): 16 s on 16 vCPUs (AMD EPYC).", "r²SCAN single point with band energies, 2 runs (40 atoms, 72 k-points): 16 s (bands at 25 k-points) and 25 s (bands at 35 k-points) on 4 vCPUs (AMD EPYC).", "r²SCAN+SOC single point with band energies (40 atoms, 56 k-points, with a search for the band edges over many further k-points): 58 s on 16 vCPUs (AMD EPYC).", "Together these used 41 vCPU-minutes.", "Of these, the runs added for a study of the band edges with spin–orbit coupling (methods run: r²SCAN, r²SCAN+SOC) used 25 vCPU-minutes.", "A calculation may also rest on runs that weren't added for it."]}}